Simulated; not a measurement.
{"step": "Si• + H₂ → Si–H + H", "site": "a dangling bond on Si, backed by two Si and one O", "place": "0.6 Å into the Si from interface 1, the upper (001) face of Si under Al₂O₃", "stack": "Al₂O₃ on Si(001)", "series": ["a molecule that passivates one dangling bond and frees an H atom (at H114, a dangling bond on Si, backed by two Si and one O) in a stack of Al₂O₃ on Si(001), by the molecule", "the step X• + H₂ → X–H + H (X is the site's own atom), at the dangling bonds in a stack of Al₂O₃ on Si(001)"], "model": "The clean cell has 255 atoms and is 10.9 × 10.9 Å in the plane. It repeats 17 Å of Si and 15 Å of amorphous Al₂O₃, with no vacuum. The cell is a periodic stack of 17 Å of Si(001), at its own r²SCAN lattice in the plane, and 15 Å of amorphous Al₂O₃, of about 3.2 g/cm³. The channel's two faces have 24 Si–O and 4 Si–H bonds, and 2 Si–Si between their own atoms. The film has just enough oxygen to close every shell. The learned potentials NEP89 and PET-MAD melted the film and cooled it over about 110 ps, with restraints that kept the faces' chosen bonds, the layers and a small dipole, and kept it from crystallising. It was chosen from several such quenches for a clean gap and a weak field in the channel, in r²SCAN. r²SCAN made and undid 12 defects in it, to let it settle, and relaxed its atoms and its period. A real interface has many local structures, and this is only one model. The disorder of so small a cell leaves a built-in field of about 0.7 V/nm in the film, in HSE06, which shifts its levels with depth.", "method": "Plane-wave PAW DFT in our DFT code, with waves that fade out about a cutoff of 510 eV and end at 561, the one k-point (¼, ¼, ¼) and 0.01 eV of Gaussian smearing. A model of springs sketched routes for this step, with its possible partners and the sides from which they meet. PET-MAD and another learned potential followed those, and proposed 3 routes. The meta-GGA r²SCAN took a single point at each one's top, and relaxed the ends of each, with all atoms free in a fixed lattice. It ran a climbing-image nudged elastic band of five inner images on 3 of them, and the one with about the lowest top is given, with a preference for the named bonds and for low ends. That path dipped under an end, so it was run again from the dip. The screened hybrid HSE06 then relaxed that route's ends and band again. The values in the double range-separated hybrid HISS and the long-range corrected hybrid LC-ωPBE are single points on HSE06's structures. The values in r²SCAN+rVV10 and the GGA RPBE are single points on r²SCAN's structures. The periodic images of each stage's fitted dipole are removed by this study's own model of layered dielectrics. Every functional's start, top and end were solved with a search for lower electronic states. This is one step at one site of one model, and another mechanism can be lower. The energies have no vibrations, tunnelling or temperature.", "known_errors": "Against 10 measured activation energies of H₂'s reaction with dangling bonds and of the H's loss, with zero-point terms, HSE06 was 0.35 eV off on average (16% of their size). That missed our marks, but beat predicting no change between like cases. The others' mean misses were: HISS 0.36 eV (17%), r²SCAN 0.39 eV (18%). At the Si and Ge of a channel, its barriers counted from H₂ in the gas were on average 0.33 eV too low (21%), and its energies to free an H atom 0.48 eV too high (18%). Some of the measured barriers count from H₂ dissolved in the oxide, which could move that first error by 0.1 eV (6%) either way. Those are all in Si, SiGe, SiC or SiO₂, and no other material's, passivant's or step's energy was checked. In 162 cases drawn at random, a wider search from another seed found a top over 0.1 eV lower in r²SCAN for 11, by up to 1.05 eV (65% of its barrier). In 124 cases, VASP's r²SCAN barrier on the same structures differed by 0.01 eV on average (0.9%). A site alone was relaxed once from the clean stack's structure, with no search for lower forms. ", "notes": ["In HSE06 and r²SCAN the H that is given off ends bonded to Si98, and not as a free atom.", "In HSE06 and r²SCAN an atom over 5 Å away moves by over 0.4 Å between the ends, so the energies may include a change in the stack itself.", "In HSE06, HISS, LC-ωPBE, r²SCAN, r²SCAN+rVV10 and RPBE the end has spin or a change of bonds elsewhere in the stack. Its energy then depends on this thin cell, so no barrier or reaction energy uses it."], "conventions": "The reaction energy is the end's less the start's. Each is this route's own local minimum, with the reactants or the products side by side, and their lowest form can lie well under it. Atoms keep their numbers in the clean stack, but for added ones and the site's own H, which follow those, and z runs across the layers. Each near atom is given in one periodic image, so a bond may cross the cell's edge. An IAO charge is an atom's charge in our DFT code's intrinsic atomic orbitals.", "bonds_in_HSE06": {"broken": ["Si97–Si98", "H256–H257"], "formed": ["Si98–H257", "Si103–H256"]}, "barrier_eV": {"HSE06": 0.88, "HISS": 0.89, "LC-ωPBE": 0.86, "r²SCAN": 0.85, "r²SCAN+rVV10": 0.85, "RPBE": 0.74}, "eV over the neutral dangling bond alone and H₂ in the gas": {"start": {"HSE06": 0.19, "HISS": 0.15, "LC-ωPBE": 0.16, "r²SCAN": 0.13, "r²SCAN+rVV10": 0.02, "RPBE": 0.46}, "top": {"HSE06": 1.08, "HISS": 1.04, "LC-ωPBE": 1.02, "r²SCAN": 0.97, "r²SCAN+rVV10": 0.87, "RPBE": 1.21}}, "eV over the neutral passivated site alone and a free H atom": {"start": {"HSE06": -0.91, "HISS": -0.86, "LC-ωPBE": -0.8, "r²SCAN": -1.11, "r²SCAN+rVV10": -1.19, "RPBE": -0.94}, "top": {"HSE06": -0.02, "HISS": 0.04, "LC-ωPBE": 0.06, "r²SCAN": -0.26, "r²SCAN+rVV10": -0.34, "RPBE": -0.19}}, "reaction_energy_between_the_separated_parts_eV": {"HSE06": 1.1, "HISS": 1.0, "LC-ωPBE": 0.96, "r²SCAN": 1.24, "r²SCAN+rVV10": 1.21, "RPBE": 1.4}, "agreement_of_the_functionals": {"spread_of_the_barrier": "0.15 eV, or 17% of HSE06's barrier"}, "paths": {"HSE06": {"distance_along_it_angstrom": [0.0, 1.12, 2.02, 2.94, 3.86, 5.23, 6.43], "uncorrected_energy_eV": [0.0, 0.04, 0.1, 0.88, -0.01, -0.66, -0.87], "lengths_angstrom": {"Si97–Si98": [2.38, 2.38, 2.39, 2.4, 2.99, 3.95, 4.14], "Si98–H257": [2.79, 2.53, 2.61, 2.71, 1.49, 1.49, 1.48], "Si103–H256": [2.85, 2.54, 2.18, 1.52, 1.47, 1.47, 1.47], "H256–H257": [0.75, 0.75, 0.76, 1.47, 2.31, 1.95, 1.93]}}, "r²SCAN": {"distance_along_it_angstrom": [0.0, 1.12, 2.04, 2.96, 4.0, 5.21, 6.24], "uncorrected_energy_eV": [0.0, 0.06, 0.09, 0.85, -0.38, -0.75, -0.94], "lengths_angstrom": {"Si97–Si98": [2.39, 2.39, 2.39, 2.59, 3.45, 3.96, 4.15], "Si98–H257": [2.8, 2.53, 2.42, 1.85, 1.47, 1.48, 1.48], "Si103–H256": [2.92, 2.51, 2.31, 1.65, 1.47, 1.47, 1.47], "H256–H257": [0.75, 0.75, 0.76, 1.2, 1.79, 1.96, 1.93]}}}, "hydrogen's_vibrations_in_r²SCAN": {"moving_atoms_with_all_others_held": ["H256", "H257"], "harmonic_modes_per_cm": {"start": [215, 252, 360, 441, 510, 4285], "top": ["1402i", 499, 639, 851, 903, 1375], "end": [602, 613, 775, 861, 2184, 2266], "H₂ in the gas": [4437]}, "zero_point_energy_to_add_eV": {"barrier": {"H": -0.111, "D": -0.079}, "top_over_H₂_in_the_gas": {"H": -0.01, "D": -0.01}, "reverse_barrier": {"H": -0.188, "D": -0.133}, "reaction_energy": {"H": 0.077, "D": 0.054}}}, "rates": {"about": "Estimates as (kT/h) exp(−barrier/kT), with any zero-point term above, and with no entropy or tunnelling. They are for atoms that already lie as at that end, so the supply of a reactant isn't in them. A barrier under 0.15 eV has none, nor has a path with no top between its ends, or an end that is held or that lies over a dip. The isotope ratio is from the harmonic partition functions of the modes above. An error of 0.1 eV is a factor of 18 at 125 °C, and of 6 at 400 °C.", "forward at 125 °C": {"log10_per_second": {"HSE06": 3.2, "HISS": 3.1, "LC-ωPBE": 3.4, "r²SCAN": 3.6, "r²SCAN+rVV10": 3.6, "RPBE": 5.0}, "spread_in_decades": 1.9, "rate_over_that_with_D_for_every_moving_H": 4.5}, "forward at 400 °C": {"log10_per_second": {"HSE06": 7.4, "HISS": 7.3, "LC-ωPBE": 7.5, "r²SCAN": 7.6, "r²SCAN+rVV10": 7.6, "RPBE": 8.4}, "spread_in_decades": 1.1, "rate_over_that_with_D_for_every_moving_H": 2.8}}, "electrons_in_HSE06": {"gap of Si, eV": 1.13, "start": {"iao_charges": {"H256": 0.05, "H257": -0.04, "Si103": 0.54}, "hirshfeld_spins": {"Si103": 0.52}, "localised orbitals over the valence edge of Si": [{"eV": 0.12, "spin": "up", "filling": 1.0, "largest_shares": {"Si103": 0.38, "Si92": 0.08, "Si93": 0.07}}]}, "top": {"iao_charges": {"H256": -0.06, "H257": -0.03, "Si103": 0.65}, "hirshfeld_spins": {"H257": 0.49, "Si103": 0.13}, "localised orbitals over the valence edge of Si": [{"eV": 1.31, "spin": "down", "filling": 0.0, "largest_shares": {"H257": 0.35, "H256": 0.07, "Si103": 0.06}}]}, "end": {"iao_charges": {"H256": -0.09, "H257": -0.11, "Si103": 0.67}, "hirshfeld_spins": {"Si97": 0.47, "Al127": 0.08, "O216": 0.08}}}, "ends_in_HSE06": {"start": [{"atom": "H256", "bonds_angstrom": {"H257": 0.75}}, {"atom": "H257", "bonds_angstrom": {"H256": 0.75}}, {"atom": "Si103", "bonds_angstrom": {"O106": 1.658, "Si93": 2.332, "Si92": 2.34}, "bond_angles_degrees": [107.5, 110.9, 113.8]}], "end": [{"atom": "H256", "bonds_angstrom": {"Si103": 1.468}}, {"atom": "H257", "bonds_angstrom": {"Si98": 1.483}}, {"atom": "Si103", "bonds_angstrom": {"H256": 1.468, "O106": 1.648, "Si92": 2.329, "Si93": 2.333}, "bond_angles_degrees": [105.5, 106.1, 107.1, 112.5, 112.6, 113.0]}]}, "near_atoms_in_HSE06_angstrom": {"start": {"H257": [0.62, -1.29, 0.71], "H256": [0.93, -0.77, 1.15], "Si103": [1.74, 1.61, -0.2], "Si98": [-1.86, -2.01, -0.34], "O109": [-1.86, -1.93, 1.32], "Si89": [-2.57, -0.1, -1.53], "Si90": [0.09, -2.83, -1.34], "Si92": [0.15, 2.65, -1.57], "O238": [-1.54, 0.39, 2.71], "Si93": [2.84, -0.1, -1.34], "O233": [1.34, 0.49, 2.86], "Al219": [-0.12, 0.17, 3.68], "Al153": [-2.97, -0.65, 2.35], "O106": [2.9, 2.65, 0.39], "Si101": [1.6, -3.85, 0.2], "O107": [2.98, -2.92, 0.62], "Si102": [3.97, -1.57, 0.15], "Al170": [2.25, 1.88, 3.14], "O112": [1.2, -3.91, 1.83], "O225": [1.44, 3.36, 2.71], "O113": [4.31, -0.95, 1.57], "O183": [2.58, -1.95, 3.4], "Al137": [-0.27, 3.99, 2.57], "O144": [3.91, 1.33, 2.97], "Si97": [-3.54, -3.69, -0.5], "Si87": [1.52, 4.11, -2.76], "Si88": [4.27, 1.28, -2.66], "Si104": [4.01, 3.85, 0.13]}, "top, those over 0.1 Å from the start": {"H257": [0.0, 0.0, 0.0], "H256": [0.84, 0.92, 0.79]}, "end, those over 0.1 Å from the start": {"H257": [-0.07, -0.37, 0.48], "H256": [1.02, 1.15, 0.94], "Si98": [-1.1, -1.28, -0.09], "O109": [-1.97, -1.91, 1.17], "Si89": [-2.44, -0.02, -1.53], "O233": [1.32, 0.42, 2.94], "Si97": [-3.96, -4.27, -0.13]}}, "other_routes_in_r²SCAN": ["Its top lies 0.04 eV over the given one's.", "Its top lies 0.04 eV over the given one's."], "run_times": ["r²SCAN relaxation in our DFT code (255 atoms): 63 s on 16 vCPUs (AMD EPYC).", "r²SCAN single point with a search for lower states in our DFT code, 5 runs (254 to 256 atoms): 123 to 256 s each on 16 vCPUs (AMD EPYC, Intel Xeon).", "sketches of the reaction's routes from a model of springs: 4 s on 2 vCPUs (AMD EPYC).", "searches for saddles and their ends with a learned potential, and not DFT (256 atoms): 33 s on one shared H100.", "r²SCAN single point in our DFT code, 3 runs (256 atoms): 74 to 121 s each on 16 vCPUs (AMD EPYC, Intel Xeon).", "r²SCAN relaxation of a reaction's end in our DFT code, 9 runs (254 to 256 atoms): 93 to 577 s each on 16 vCPUs (AMD EPYC, Intel Xeon).", "search of the reaction's routes with the learned potential PET-MAD (256 atoms): 845 s on 16 vCPUs (AMD EPYC).", "r²SCAN elastic band in our DFT code, 4 runs (256 atoms): 1,721 to 2,528 s each on 16 vCPUs (AMD EPYC, Intel Xeon).", "HSE06 relaxation in our DFT code (255 atoms): 289 s on 16 vCPUs (AMD EPYC).", "HSE06 single point with a search for lower states in our DFT code (255 atoms): 433 s on 32 vCPUs (AMD EPYC).", "HSE06 relaxation of a reaction's end in our DFT code, 3 runs (254 to 256 atoms): 19 to 22 s each on one H200.", "HSE06 elastic band in our DFT code (256 atoms): 195 s on one H200.", "HSE06 single point with a search for lower states in our DFT code, 4 runs (254 to 256 atoms): 30 to 40 s each on one H200.", "HISS single point with a search for lower states in our DFT code, 4 runs (254 to 256 atoms): 47 to 54 s each on one H200.", "HISS single point with a search for lower states in our DFT code (255 atoms): 512 s on 32 vCPUs (AMD EPYC).", "RPBE single point with a search for lower states in our DFT code, 5 runs (254 to 256 atoms): 150 to 305 s each on 16 vCPUs (Intel Xeon).", "r²SCAN+rVV10 single point with a search for lower states in our DFT code, 5 runs (254 to 256 atoms): 162 to 397 s each on 16 vCPUs (AMD EPYC, Intel Xeon).", "LC-ωPBE single point with a search for lower states in our DFT code, 5 runs (254 to 256 atoms): 66 to 88 s each on one H200.", "r²SCAN displacements of hydrogen in our DFT code, 3 runs (256 atoms): 431 to 694 s each on 16 vCPUs (AMD EPYC, Intel Xeon)."]}